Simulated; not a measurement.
{"material": "amorphous Si₃₂Te₆₈", "family": "selector and phase-change alloys", "design": {"base": "Te", "second": "Si", "second_percent": 32, "third": null, "third_percent": 0, "fourth": null, "fourth_percent": 0}, "nominal_atomic_percent": {"Si": 32.0, "Te": 68.0}, "method": "One cell of this glass, which learned potentials quenched from the melt and DFT then relaxed. One cell's values scatter about the glass's. The melts were cooled under a load, which was chosen to bring six trial glasses near their measured densities. So fast a quench leaves more disorder than a real glass has, and the composition may really crystallise or unmix. VASP then calculated the cells in r²SCAN+rVV10 at one k-point, without spin. A cell counts as relaxed if no force is over 0.15 eV/Å. A learned potential proposes how the ions follow a strain or a field, and directions in which it slides are pinned. That can leave one cell's modulus a fifth too high. The moduli are Voigt's averages, an upper bound. Neighbours are counted within 0.4 Å of the sum of their covalent radii but not across four-membered rings, and their means are over the atoms. The mean bond length averages each kind of bond's median. The formation energy is from the elements' crystals and molecules, whose runs had their own cutoff and k-meshes, with no correction. The electrons' responses are plain r²SCAN's. The spectrum is of independent electrons on a finer mesh, with the empty bands raised by HSE06's shift. Tauc's line is fitted where α is 100,000 to 400,000 per cm. The index is at 1550 nm, from that spectrum alone. The index leaves out the defects' absorption, below the Tauc gap or under 0.25 eV in r²SCAN. A nearly gapless cell's index can be a fifth from the others'.", "check_against_measurements": {"summary": "Against measurements on chalcogenide films and glasses, this method's mean error, and its root-mean-square error in a change, were: density 3% low and 4% (32 cases, and 1 with no value); Young's modulus 14% low and 20% (32 cases); index 7% high and 11% (18 cases); dielectric constant κ 4% high and 24% (8 cases, and 2 with no value); Tauc gap 22% low and 29% (27 cases). Over amorphous materials of all sorts, they were 1% high and 2% for 50 bond lengths, and 1% high and 13% for 53 coordination numbers. Between like materials the Tauc gap did no better than predicting no change. There were too few cases to judge dielectric constant κ. No formation energy or thermal conductivity was compared.", "properties": {"density": {"bar": "met", "least_change_taken_as_resolved": "10%"}, "Young's modulus": {"bar": "missed, with an error in a change of 20%, against a bar of 13% and 44% for predicting no change", "least_change_taken_as_resolved": "22%"}, "refractive index": {"bar": "missed, with an error in a change of 11%, against a bar of 3.5% and 22% for predicting no change", "least_change_taken_as_resolved": "13%"}, "mean bond length": {"bar": "missed, with an error in a change of 2.7% among films, against a bar of 2% and 22% for predicting no change", "least_change_taken_as_resolved": "4%"}, "mean coordination number": {"bar": "missed, with an error in a change of 13% (15% among films), against a bar of 10% and 69% for predicting no change", "least_change_taken_as_resolved": "17%"}}, "failed": {"Tauc gap, between like materials": "an error in a change of 29%, against a bar of 9% and 24% for predicting no change"}}, "atoms_in_the_cell": {"Si": 32, "Te": 68}, "density_g_per_cm3": 4.514, "youngs_modulus_gpa": 18.576, "mean_coordination": 2.66, "mean_bond_length_angstrom": 2.55, "formation_energy_ev_per_atom": 0.019, "static_dielectric_constant": 11.251, "refractive_index": 3.017, "tauc_gap_ev": 1.051, "bulk_modulus_gpa": 14.844, "shear_modulus_gpa": 7.192, "electronic_dielectric_constant": 8.604, "hse06_gap_between_levels_at_gamma_ev": 1.144, "failures": [], "structure_from_the_learned_potential": {"cubic_cell_side_angstrom": 15.129, "positions_angstrom": {"Si": [[11.481, 6.247, 2.271], [4.079, 2.072, 2.435], [2.894, 2.592, 4.382], [9.44, 12.242, 3.893], [12.894, 2.244, 13.768], [7.743, 6.015, 8.657], [9.746, 6.249, 0.643], [2.685, 10.212, 5.728], [5.12, 13.37, 1.193], [7.908, 11.456, 11.186], [2.038, 6.535, 4.093], [3.906, 10.95, 13.779], [12.798, 14.567, 12.233], [2.173, 3.996, 12.177], [4.782, 11.048, 11.633], [0.137, 2.961, 11.535], [2.982, 1.079, 7.564], [3.244, 6.706, 13.305], [6.029, 0.773, 2.555], [9.489, 8.836, 8.577], [11.137, 14.416, 6.561], [12.499, 14.636, 3.123], [7.24, 4.196, 2.517], [3.171, 12.467, 8.51], [10.981, 0.138, 8.776], [12.622, 7.841, 14.43], [1.234, 8.496, 6.241], [8.986, 2.631, 9.44], [11.51, 11.126, 13.278], [8.667, 8.162, 3.322], [2.823, 13.793, 0.822], [5.802, 4.554, 11.505]], "Te": [[4.666, 9.554, 7.094], [12.065, 12.09, 3.826], [14.136, 8.502, 12.529], [13.141, 4.866, 5.596], [1.921, 4.92, 14.545], [2.264, 6.232, 10.984], [8.068, 8.122, 0.894], [12.495, 0.905, 5.244], [7.77, 2.071, 3.806], [6.592, 9.323, 11.314], [14.966, 0.771, 12.936], [2.584, 14.689, 9.536], [4.875, 4.312, 1.569], [11.692, 9.91, 0.369], [1.502, 12.236, 6.625], [9.383, 11.316, 9.103], [11.784, 6.026, 7.755], [5.787, 11.105, 0.334], [1.196, 12.765, 2.47], [8.811, 13.92, 5.686], [8.518, 0.125, 9.377], [10.912, 0.982, 12.813], [8.764, 3.963, 0.515], [12.658, 13.728, 9.869], [5.734, 6.229, 13.425], [5.488, 13.706, 3.669], [2.383, 12.969, 13.604], [11.15, 8.225, 3.766], [11.529, 2.578, 9.115], [2.554, 1.202, 0.588], [3.314, 10.235, 3.27], [12.543, 12.265, 6.575], [12.736, 2.541, 1.079], [9.366, 7.016, 10.345], [14.729, 0.013, 2.022], [15.097, 8.013, 4.132], [12.011, 9.734, 11.227], [5.49, 12.159, 7.602], [9.263, 12.68, 1.499], [4.252, 2.59, 11.885], [11.254, 4.169, 3.738], [13.397, 4.357, 12.468], [14.948, 2.444, 9.11], [7.642, 5.998, 4.293], [0.052, 8.79, 8.443], [2.873, 6.595, 6.497], [1.117, 4.234, 3.569], [13.35, 12.747, 13.85], [2.618, 10.819, 10.356], [2.265, 3.428, 8.156], [13.71, 6.38, 1.06], [14.551, 6.123, 8.706], [11.738, 8.856, 7.462], [4.704, 3.639, 5.875], [8.205, 3.629, 11.681], [8.393, 3.954, 7.366], [5.444, 1.229, 7.031], [10.744, 0.13, 1.436], [6.489, 0.107, 0.157], [7.909, 10.306, 4.536], [9.351, 12.42, 13.035], [10.733, 6.44, 13.506], [2.407, 8.924, 14.222], [6.072, 13.209, 11.381], [7.764, 7.917, 7.029], [1.768, 0.58, 5.393], [3.913, 7.489, 2.702], [5.354, 5.847, 9.382]]}}, "structure_relaxed_by_dft": {"cubic_cell_side_angstrom": 15.215, "positions_angstrom": {"Si": [[11.615, 6.126, 2.195], [4.165, 2.082, 2.393], [3.03, 2.625, 4.354], [9.891, 12.151, 3.865], [13.212, 2.443, 13.986], [7.948, 6.271, 8.612], [9.875, 6.052, 0.55], [2.482, 10.292, 5.771], [5.044, 13.395, 1.197], [7.873, 11.582, 11.416], [2.024, 6.586, 4.185], [3.851, 10.958, 13.88], [12.756, 14.844, 12.562], [2.28, 3.93, 12.059], [4.731, 11.103, 11.737], [0.206, 2.891, 11.493], [3.046, 1.139, 7.584], [3.308, 6.693, 13.251], [6.046, 0.728, 2.525], [9.532, 9.268, 8.449], [11.377, 14.08, 6.879], [12.647, 14.407, 3.275], [7.313, 4.145, 2.546], [3.192, 12.562, 8.514], [10.995, 15.199, 8.957], [12.577, 7.874, 14.432], [0.994, 8.608, 6.34], [9.062, 2.714, 9.412], [11.468, 11.29, 13.378], [8.778, 8.091, 3.187], [2.76, 13.844, 0.879], [5.931, 4.637, 11.414]], "Te": [[4.529, 9.556, 7.03], [12.424, 11.894, 3.531], [14.14, 8.671, 12.631], [13.258, 4.549, 5.67], [2.027, 4.847, 14.442], [2.355, 6.203, 10.92], [8.142, 7.862, 0.774], [12.897, 0.351, 5.548], [7.729, 2.017, 3.87], [6.607, 9.42, 11.466], [15.097, 0.794, 13.036], [2.647, 14.817, 9.543], [4.984, 4.306, 1.51], [11.569, 9.918, 0.291], [1.426, 12.369, 6.721], [9.426, 11.582, 9.443], [11.855, 5.794, 7.757], [5.671, 11.084, 0.403], [1.115, 12.825, 2.492], [9.151, 13.647, 5.789], [8.466, 0.237, 9.343], [11.052, 1.325, 13.21], [8.951, 3.731, 0.641], [12.604, 13.772, 10.332], [5.807, 6.218, 13.404], [5.437, 13.777, 3.669], [2.321, 12.971, 13.746], [11.252, 8.138, 3.644], [11.574, 2.42, 9.19], [2.524, 1.185, 0.659], [3.004, 10.321, 3.28], [12.748, 11.982, 7.477], [13.328, 2.669, 1.211], [9.678, 7.372, 10.167], [14.743, 0.09, 2.089], [15.071, 7.922, 4.199], [12.021, 9.898, 11.309], [5.458, 12.162, 7.522], [9.118, 13.176, 1.757], [4.423, 2.62, 11.687], [11.425, 4.059, 3.724], [13.661, 4.415, 12.429], [14.982, 2.451, 9.082], [7.753, 5.997, 4.298], [14.929, 9.072, 8.446], [2.664, 6.736, 6.66], [1.241, 4.254, 3.554], [13.217, 12.941, 14.16], [2.62, 10.91, 10.369], [2.161, 3.458, 8.1], [13.799, 6.46, 0.937], [14.24, 6.407, 8.938], [11.292, 9.787, 6.716], [4.708, 3.789, 5.925], [8.331, 3.795, 11.632], [8.602, 4.15, 7.358], [5.519, 1.466, 7.187], [10.801, 0.178, 1.866], [6.4, 0.026, 0.101], [7.972, 10.38, 3.982], [9.269, 12.546, 13.27], [10.814, 6.298, 13.465], [2.424, 8.848, 14.261], [5.986, 13.28, 11.517], [7.835, 8.176, 6.934], [1.967, 0.557, 5.364], [3.942, 7.649, 2.923], [5.542, 6.055, 9.35]]}}, "run_times": ["melt and quench on a learned NEP in LAMMPS, and an anneal on PET-MAD-S 1.6, 6 runs (100 atoms): 765 to 2,801 s each on 4 vCPUs (AMD EPYC, Intel Xeon).", "r²SCAN+rVV10 relaxation in VASP, 6 runs (100 atoms): 1,073 to 3,195 s each on 16 vCPUs (AMD EPYC).", "r²SCAN response to a field in VASP, 3 runs (100 atoms): 2,078 to 3,145 s each on 16 vCPUs (AMD EPYC).", "r²SCAN+rVV10 force constants in VASP, 3 runs (100 atoms): 648 to 1,451 s each on 16 vCPUs (AMD EPYC).", "r²SCAN+rVV10 elastic constants in VASP, 6 runs (100 atoms): 855 to 1,484 s each on 16 vCPUs (AMD EPYC, Intel Xeon).", "HSE06 levels in VASP, 4 runs (100 atoms): 207 to 295 s each on 16 vCPUs (AMD EPYC).", "r²SCAN optical spectrum in VASP, 4 runs (100 atoms): 455 to 1,727 s each on 16 vCPUs (AMD EPYC, Intel Xeon).", "r²SCAN response to a field in VASP, with no result: 126 s on 16 vCPUs (AMD EPYC)."]}